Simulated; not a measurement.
{"formula": "Np3Si2", "space_group": "P4/mbm", "property": "Bader charges", "method": {"name": "r²SCAN, with Bader's analysis of the density", "program": "our DFT code", "known_error": "In our tests on over 100 crystals, our DFT code's and VASP's mean charges of an element differed by 0.01 e in the median, and by about 0.3 e at most, in perchlorates, where our DFT code's match a calculation with all the electrons."}, "notes": ["Sites are numbered by element in the order of the structure's list, and are given only where an element's atoms differ by 0.05 e or more.", "A Bader charge is not an oxidation state: in a salt it's usually smaller, and in an alloy it also counts how the atoms share the space.", "Our own script averages the atoms' charges, and gives any maximum of the density on a bond between two like atoms of a non-metal or metalloid to those atoms.", "Electrons between the atoms, as in an electride, count as an atom's unless the density has a maximum there.", "The values leave out spin–orbit coupling.", "The remaining notes are on the crystal's structure and ground state.", "A partly filled 5f shell has several states in r²SCAN, and a calculation can end in one that is up to 0.1 eV per atom above the lowest, with another gap and another ranking of the magnetic orders. In our tests, r²SCAN's volumes for metals with moments on uranium, plutonium or americium ran from 6% too small to 15% too large.", "The ground state's moments on neptunium are the spins alone, without the orbital moments that spin–orbit coupling brings. The real moments on neptunium, and their order, may be quite different, and in many such metals they vanish.", "DFT can miss strong correlation in the 5f bands of neptunium, so the real states at the Fermi level may be quite different.", "r²SCAN can give a metal moments that are too large, or that the real one lacks, and can choose the wrong order."], "caution": "The crystal's structure or ground state is in some doubt; see the notes after the results.", "structure": {"cell": {"a": 7.55, "c": 4.205}, "sites": [["Np", "2a", 0, 0, 0], ["Np", "4h", 0.1801, 0.6801, 0.5], ["Si", "4g", 0.3874, 0.8874, 0]], "relaxed_in": "r²SCAN", "starting_structure": "a calculated one from the Materials Project"}, "values": {"mean_charges_e": {"Np": 0.89, "Si": -1.33}, "charges_of_unlike_sites_e": {"Np1": 0.64, "Np2": 1.02}, "mean_basin_volumes_Å3": {"Np": 24.6, "Si": 23.1}}, "ground_state": {"method": "r²SCAN", "program": "our DFT code", "energy_above_hull_meV_per_atom": 0, "magnetic_order": "ferromagnetic", "kind_of_order_is_decided_in_this_method": false}, "notes_on_the_results": {"notes": ["The remaining notes are on the crystal's structure and ground state.", "The magnetic order is undecided, since an order that lay near or below parallel spins in rougher runs has no final run on this structure.", "A distortion to a lower symmetry strains the crystal by up to 0.3% and shifts atoms by up to 0.02 Å, which is averaged out in the structure that is given."]}, "run_times": {"this_property": ["Our DFT code, r²SCAN single point with Bader charges (20 atoms, 200 k-points, spin-polarised): 8.4 min on 32 vCPUs (AMD EPYC)."]}}